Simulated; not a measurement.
{"material": "Pb(001) on Nb-ended NbB₂(0001) (aluminium diboride structure)", "family": "metal films on borides", "design": {"metal": "Pb(001)", "substrate": "NbB2(0001):Nb"}, "interface": "Pb(001) on Nb-ended NbB₂(0001) (aluminium diboride structure)", "metal_structure": "fcc", "model": "A clean film on a clean face, at 0 K. It is strained to a common cell with at least six of its atoms to a layer, and never to a smaller one or a multiple of that, even where the two lattices match, so it usually meets the face at many different sites. The work of adhesion is the work to part them, or twice the metal's surface energy if that is less. The contact angle follows from it by the Young–Dupré equation.", "method": "r²SCAN+rVV10 with PAW at 450 eV, in the DFT code. The learned potential PET-MAD searched for the face's reconstruction and the film's placing, and DFT relaxed the lowest that it found, with the ceramic's lower half held and the film's outer layers rigid. There is no dipole correction. Each material's crystal and surface energy, and an insulator's band edges, were calculated once beforehand, and aren't among this design's timed runs.", "check_against_measurements": {"summary": "The work of adhesion was compared with published wetting, mostly read at second hand (Samsonov 1973, Passerone 2006 and 2007, and others). Nearly all is of liquid drops, whose works were divided by 0.78, the median ratio of the liquids' measured tensions to the calculated surface energies. On 18 pairs, changes were 1.21 J/m² off, against 1.36 for predicting none. All 18 were calculated to wet fully, though 13 were measured at over 90°, perhaps on oxidised faces. Each value is then twice the metal's surface energy, whatever the substrate. With one disputed pair, Cu on TiB₂, the method is no better than predicting no change. The height is unchecked. Those pairs are all on TiB₂, ZrB₂ and HfB₂, so the other borides are unchecked, as are films of Sb, Bi and compounds.", "properties": {"work of adhesion": {"bar": "missed, with an error in a change of 1.21 J/m² where at most 0.45 was allowed, and 55% of signs right where 80% were needed", "least_change_taken_as_resolved": "1.3 J/m²"}}}, "caution": "Some of these results are doubtful; see the notes after them.", "work_of_adhesion_J_per_m2": 0.93, "work_to_part_J_per_m2": 2.58, "work_to_part_before_sides_relax_J_per_m2": 3.0, "work_to_part_by_PET_MAD_J_per_m2": 2.06, "given_back_as_sides_relax_J_per_m2": {"film": 0.4, "ceramic": 0.03}, "contact_angle_degrees": 0, "metal_surface_energy_J_per_m2": 0.47, "ceramic_surface_energy_mean_of_both_faces_J_per_m2": 3.32, "first_layer_above_highest_ceramic_atom_angstrom": 2.41, "first_layer_to_nearest_ceramic_atom": {"Pb–B": {"least_angstrom": 3.97, "mean_angstrom": 4.01, "film_atoms": 8, "film_atoms_near_the_least": 8, "near_means_within_angstrom": 0.35}, "Pb–Nb": {"least_angstrom": 2.83, "mean_angstrom": 2.89, "film_atoms": 8, "film_atoms_near_the_least": 8, "near_means_within_angstrom": 0.35}}, "in_the_top_angstrom_of_a_cell_of_the_bare_face": "1 Nb", "area_angstrom2": 99.9, "film_principal_strains": [0.0567, -0.0374], "angle_as_laid_between_film_shortest_in_plane_bond_and_face_shortest_repeat_degrees": 5.2, "k_mesh": [3, 2, 1], "structure_relaxed_by_PET_MAD": {"cell_angstrom": [[-1.55, 8.053, 0.0], [-12.399, 0.0, 0.0], [0.0, 0.0, 29.618]], "elements": ["B", "B", "B", "B", "B", "B", "B", "B", "B", "B", "B", "B", "B", "B", "B", "B", "B", "B", "B", "B", "B", "B", "B", "B", "Nb", "Nb", "Nb", "Nb", "Nb", "Nb", "Nb", "Nb", "Nb", "Nb", "Nb", "Nb", "B", "B", "B", "B", "B", "B", "B", "B", "B", "B", "B", "B", "B", "B", "B", "B", "B", "B", "B", "B", "B", "B", "B", "B", "Nb", "Nb", "Nb", "Nb", "Nb", "Nb", "Nb", "Nb", "Nb", "Nb", "Nb", "Nb", "B", "B", "B", "B", "B", "B", "B", "B", "B", "B", "B", "B", "B", "B", "B", "B", "B", "B", "B", "B", "B", "B", "B", "B", "Nb", "Nb", "Nb", "Nb", "Nb", "Nb", "Nb", "Nb", "Nb", "Nb", "Nb", "Nb", "Pb", "Pb", "Pb", "Pb", "Pb", "Pb", "Pb", "Pb", "Pb", "Pb", "Pb", "Pb", "Pb", "Pb", "Pb", "Pb", "Pb", "Pb", "Pb", "Pb", "Pb", "Pb", "Pb", "Pb", "Pb", "Pb", "Pb", "Pb", "Pb", "Pb", "Pb", "Pb"], "positions_angstrom": [[-9.299, 1.789, 5.5], [-10.849, 4.474, 5.5], [-12.399, 7.158, 5.5], [-6.2, 1.789, 5.5], [-7.75, 4.474, 5.5], [-9.299, 7.158, 5.5], [-3.1, 1.789, 5.5], [-4.65, 4.474, 5.5], [-6.2, 7.158, 5.5], [-12.399, 1.789, 5.5], [-1.55, 4.474, 5.5], [-3.1, 7.158, 5.5], [-7.749, 0.894, 5.5], [-9.299, 3.579, 5.5], [-10.849, 6.263, 5.5], [-4.65, 0.894, 5.5], [-6.199, 3.579, 5.5], [-7.749, 6.263, 5.5], [-1.55, 0.894, 5.5], [-3.1, 3.579, 5.5], [-4.65, 6.263, 5.5], [-10.849, 0.894, 5.5], [-12.399, 3.579, 5.5], [-1.55, 6.263, 5.5], [-10.849, 8.053, 7.157], [-10.849, 2.684, 7.157], [-12.399, 5.368, 7.157], [-7.749, 8.053, 7.157], [-7.749, 2.684, 7.157], [-9.299, 5.368, 7.157], [-4.65, 8.053, 7.157], [-4.65, 2.684, 7.157], [-6.199, 5.368, 7.157], [-1.55, 8.053, 7.157], [-1.55, 2.684, 7.157], [-3.1, 5.368, 7.157], [-9.299, 1.79, 8.788], [-10.849, 4.474, 8.788], [-12.399, 7.158, 8.788], [-6.199, 1.79, 8.788], [-7.749, 4.474, 8.788], [-9.299, 7.158, 8.788], [-3.1, 1.79, 8.788], [-4.65, 4.474, 8.788], [-6.199, 7.158, 8.788], [-12.399, 1.79, 8.788], [-1.55, 4.474, 8.788], [-3.1, 7.158, 8.788], [-7.749, 0.895, 8.788], [-9.299, 3.579, 8.788], [-10.849, 6.264, 8.788], [-4.65, 0.895, 8.788], [-6.199, 3.579, 8.788], [-7.749, 6.264, 8.788], [-1.55, 0.895, 8.788], [-3.1, 3.579, 8.788], [-4.65, 6.264, 8.788], [-10.849, 0.895, 8.788], [-12.399, 3.579, 8.788], [-1.55, 6.264, 8.788], [-9.304, 0.009, 10.469], [-10.851, 2.69, 10.481], [-12.398, 5.372, 10.48], [-6.199, 0.008, 10.458], [-7.755, 2.692, 10.467], [-9.305, 5.372, 10.463], [-3.093, -0.003, 10.466], [-4.645, 2.683, 10.463], [-6.194, 5.371, 10.459], [0.001, -0.002, 10.477], [-1.545, 2.686, 10.475], [-3.091, 5.368, 10.476], [-9.303, 1.805, 12.154], [-10.852, 4.481, 12.155], [-12.402, 7.163, 12.146], [-6.202, 1.796, 12.115], [-7.752, 4.481, 12.109], [-9.3, 7.175, 12.102], [-3.099, 1.775, 12.128], [-4.644, 4.464, 12.122], [-6.194, 7.162, 12.113], [-12.399, 1.789, 12.14], [-1.54, 4.477, 12.165], [-3.1, 7.146, 12.153], [-7.753, 0.919, 12.121], [-9.309, 3.589, 12.15], [-10.849, 6.272, 12.13], [-4.647, 0.892, 12.117], [-6.196, 3.582, 12.111], [-7.744, 6.277, 12.095], [-1.553, 0.883, 12.142], [-3.097, 3.571, 12.138], [-4.642, 6.26, 12.13], [-10.849, 0.9, 12.147], [-12.396, 3.587, 12.158], [-1.548, 6.26, 12.165], [-10.824, 8.056, 13.655], [-10.877, 2.672, 13.71], [-12.369, 5.396, 13.713], [-7.765, 8.058, 13.626], [-7.726, 2.725, 13.667], [-9.259, 5.416, 13.64], [-4.666, 8.043, 13.683], [-4.651, 2.66, 13.642], [-6.204, 5.372, 13.619], [-1.553, 8.058, 13.678], [-1.555, 2.664, 13.655], [-3.122, 5.337, 13.69], [-5.299, 4.101, 16.108], [-3.035, 1.604, 16.191], [-2.834, 6.748, 16.206], [-9.74, 4.067, 16.109], [-7.576, 1.262, 16.132], [-7.173, 6.716, 16.107], [-13.11, 3.901, 16.182], [-12.333, 8.232, 16.155], [-6.357, 6.283, 19.086], [-4.234, 3.183, 18.928], [-1.983, 0.087, 18.983], [-11.154, 7.13, 19.002], [-9.047, 4.174, 19.144], [-6.916, 1.163, 19.169], [-13.824, 5.088, 19.066], [-11.645, 2.003, 18.818], [-6.483, 3.723, 21.641], [-4.352, 0.703, 21.641], [-3.771, 5.736, 21.641], [-11.327, 4.729, 21.641], [-9.196, 1.709, 21.641], [-8.614, 6.743, 21.641], [-14.039, 2.716, 21.641], [-13.458, 7.749, 21.641], [-6.193, 6.239, 24.118], [-4.062, 3.219, 24.118], [-1.931, 0.199, 24.118], [-11.036, 7.246, 24.118], [-8.905, 4.226, 24.118], [-6.774, 1.206, 24.118], [-13.748, 5.233, 24.118], [-11.617, 2.213, 24.118]]}, "structure_relaxed_by_DFT": {"cell_angstrom": [[-1.55, 8.053, 0.0], [-12.399, 0.0, 0.0], [0.0, 0.0, 29.618]], "elements": ["B", "B", "B", "B", "B", "B", "B", "B", "B", "B", "B", "B", "B", "B", "B", "B", "B", "B", "B", "B", "B", "B", "B", "B", "Nb", "Nb", "Nb", "Nb", "Nb", "Nb", "Nb", "Nb", "Nb", "Nb", "Nb", "Nb", "B", "B", "B", "B", "B", "B", "B", "B", "B", "B", "B", "B", "B", "B", "B", "B", "B", "B", "B", "B", "B", "B", "B", "B", "Nb", "Nb", "Nb", "Nb", "Nb", "Nb", "Nb", "Nb", "Nb", "Nb", "Nb", "Nb", "B", "B", "B", "B", "B", "B", "B", "B", "B", "B", "B", "B", "B", "B", "B", "B", "B", "B", "B", "B", "B", "B", "B", "B", "Nb", "Nb", "Nb", "Nb", "Nb", "Nb", "Nb", "Nb", "Nb", "Nb", "Nb", "Nb", "Pb", "Pb", "Pb", "Pb", "Pb", "Pb", "Pb", "Pb", "Pb", "Pb", "Pb", "Pb", "Pb", "Pb", "Pb", "Pb", "Pb", "Pb", "Pb", "Pb", "Pb", "Pb", "Pb", "Pb", "Pb", "Pb", "Pb", "Pb", "Pb", "Pb", "Pb", "Pb"], "positions_angstrom": [[-9.299, 1.789, 5.5], [-10.849, 4.474, 5.5], [-12.399, 7.158, 5.5], [-6.2, 1.789, 5.5], [-7.75, 4.474, 5.5], [-9.299, 7.158, 5.5], [-3.1, 1.789, 5.5], [-4.65, 4.474, 5.5], [-6.2, 7.158, 5.5], [-12.399, 1.789, 5.5], [-1.55, 4.474, 5.5], [-3.1, 7.158, 5.5], [-7.749, 0.894, 5.5], [-9.299, 3.579, 5.5], [-10.849, 6.263, 5.5], [-4.65, 0.894, 5.5], [-6.199, 3.579, 5.5], [-7.749, 6.263, 5.5], [-1.55, 0.894, 5.5], [-3.1, 3.579, 5.5], [-4.65, 6.263, 5.5], [-10.849, 0.894, 5.5], [-12.399, 3.579, 5.5], [-1.55, 6.263, 5.5], [-10.849, 8.053, 7.157], [-10.849, 2.684, 7.157], [-12.399, 5.368, 7.157], [-7.749, 8.053, 7.157], [-7.749, 2.684, 7.157], [-9.299, 5.368, 7.157], [-4.65, 8.053, 7.157], [-4.65, 2.684, 7.157], [-6.199, 5.368, 7.157], [-1.55, 8.053, 7.157], [-1.55, 2.684, 7.157], [-3.1, 5.368, 7.157], [-9.299, 1.79, 8.788], [-10.849, 4.474, 8.788], [-12.399, 7.158, 8.788], [-6.199, 1.79, 8.788], [-7.749, 4.474, 8.788], [-9.299, 7.158, 8.788], [-3.1, 1.79, 8.788], [-4.65, 4.474, 8.788], [-6.199, 7.158, 8.788], [-12.399, 1.79, 8.788], [-1.55, 4.474, 8.788], [-3.1, 7.158, 8.788], [-7.749, 0.895, 8.788], [-9.299, 3.579, 8.788], [-10.849, 6.264, 8.788], [-4.65, 0.895, 8.788], [-6.199, 3.579, 8.788], [-7.749, 6.264, 8.788], [-1.55, 0.895, 8.788], [-3.1, 3.579, 8.788], [-4.65, 6.264, 8.788], [-10.849, 0.895, 8.788], [-12.399, 3.579, 8.788], [-1.55, 6.264, 8.788], [-9.302, 0.005, 10.45], [-10.853, 2.686, 10.454], [-12.405, 5.366, 10.455], [-6.204, 0.004, 10.437], [-7.758, 2.686, 10.441], [-9.305, 5.371, 10.445], [-3.1, -0.008, 10.441], [-4.653, 2.681, 10.439], [-6.201, 5.368, 10.438], [-0.0, -0.007, 10.447], [-1.555, 2.681, 10.445], [-3.098, 5.362, 10.446], [-9.309, 1.796, 12.141], [-10.861, 4.473, 12.138], [-12.404, 7.159, 12.127], [-6.208, 1.795, 12.109], [-7.757, 4.487, 12.103], [-9.296, 7.168, 12.102], [-3.111, 1.775, 12.102], [-4.652, 4.468, 12.11], [-6.2, 7.159, 12.109], [-12.41, 1.783, 12.126], [-1.549, 4.47, 12.138], [-3.103, 7.14, 12.121], [-7.752, 0.906, 12.112], [-9.319, 3.582, 12.124], [-10.852, 6.265, 12.125], [-4.654, 0.886, 12.11], [-6.205, 3.579, 12.103], [-7.753, 6.27, 12.095], [-1.56, 0.877, 12.11], [-3.108, 3.566, 12.12], [-4.65, 6.25, 12.12], [-10.855, 0.891, 12.126], [-12.406, 3.578, 12.139], [-1.554, 6.252, 12.143], [-10.838, 8.045, 13.644], [-10.886, 2.668, 13.689], [-12.387, 5.387, 13.688], [-7.755, 8.054, 13.636], [-7.754, 2.713, 13.642], [-9.297, 5.378, 13.629], [-4.646, 8.048, 13.654], [-4.666, 2.673, 13.643], [-6.211, 5.372, 13.628], [-1.559, 8.047, 13.658], [-1.575, 2.657, 13.631], [-3.114, 5.348, 13.68], [-5.115, 4.294, 16.105], [-3.28, 1.551, 16.111], [-2.884, 6.84, 16.127], [-9.82, 3.937, 16.087], [-7.515, 1.261, 16.061], [-7.627, 6.442, 16.092], [-13.209, 3.808, 16.103], [-12.392, 8.467, 16.087], [-6.295, 6.278, 18.961], [-3.999, 3.17, 18.877], [-1.879, 0.075, 18.983], [-11.08, 7.349, 18.784], [-8.936, 4.183, 19.058], [-6.78, 1.23, 19.056], [-13.67, 5.239, 18.929], [-11.637, 2.126, 18.737], [-6.417, 3.738, 21.424], [-4.286, 0.718, 21.424], [-3.705, 5.751, 21.424], [-11.261, 4.745, 21.424], [-9.13, 1.725, 21.424], [-8.548, 6.758, 21.424], [-13.973, 2.731, 21.424], [-13.392, 7.765, 21.424], [-6.127, 6.255, 23.901], [-3.996, 3.235, 23.901], [-1.865, 0.215, 23.901], [-10.97, 7.261, 23.901], [-8.839, 4.241, 23.901], [-6.708, 1.221, 23.901], [-13.682, 5.248, 23.901], [-11.551, 2.228, 23.901]]}, "work_of_adhesion_is_capped": "The calculated work to part is larger than the metal's own work of cohesion, so the work of adhesion is the latter. The work to part is the interface's, and a margin of under about 0.1 J/m² doesn't settle which would break first.", "notes_on_the_results": {"warnings": ["The first layer's atoms have moved sideways against one another by 0.8 Å in rms, so that layer has turned or rearranged under the rest of the film, and the results are for that structure. In PET-MAD this placing takes 2.06 J/m² to part, against a median of 2.02 for all 16."]}, "run_times": ["search of a film's placings with PET-MAD (140 atoms): 119 s on 16 vCPUs (AMD EPYC).", "r²SCAN+rVV10 relaxation of a slab, 5 runs (32 to 140 atoms): 20 to 359 s each on 16 vCPUs (AMD EPYC, Intel Xeon)."]}